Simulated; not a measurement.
{"formula": "Ca3Zr3WN8", "space_group": "R-3m", "property": "effective masses", "method": {"name": "r²SCAN without spin–orbit coupling or phonons, as the bare bands' conductivity masses, averaged over each edge's carriers at 300 K", "program": "The DFT code and BoltzTraP2 26.3.1"}, "notes": ["A carrier's mass is the harmonic mean over directions.", "The distance to the next band is the least at one k-point, among the states within 0.1 eV of the edge.", "Spin–orbit coupling on its heavy atoms can change the masses markedly."], "caution": "Some of these results are doubtful; see the notes after them.", "values": {"electron_mass_mₑ": 0.38, "electron_masses_by_direction_mₑ": {"in the ab plane": 0.35, "along c": 0.49}, "electron_density_of_states_mass_mₑ": 0.37, "effective_density_of_conduction_states_at_300_K_per_cm3": 5.6e+18, "conduction_bottom_at": "Γ", "distance_to_the_next_conduction_band_eV": 0.52, "hole_mass_mₑ": 0.58, "hole_masses_by_direction_mₑ": {"in the ab plane": 0.43, "along c": 2.2}, "hole_density_of_states_mass_mₑ": 1.1, "effective_density_of_valence_states_at_300_K_per_cm3": 2.9e+19, "valence_top_at": "Γ", "distance_to_the_next_valence_band_eV": 0.0}, "structure": {"cell": {"a": 6.464, "c": 16.846}, "sites": [["Ca", "9d", 0.5, 0, 0.5], ["Zr", "9e", 0.5, 0, 0], ["W", "3a", 0, 0, 0], ["N", "6c", 0, 0, 0.2621], ["N", "18h", 0.1543, 0.8457, 0.0664]], "relaxed_in": "r²SCAN", "starting_structure": "a calculated one from the Alexandria database"}, "ground_state": {"method": "r²SCAN", "program": "dft", "energy_above_hull_meV_per_atom": 50, "magnetic_order": "none"}, "notes_on_the_results": {"notes": ["Two bands meet at the valence top, to within 5 meV.", "The gap of these bands, 0.75 eV, is well under HSE06's with spin–orbit coupling, 1.28, so their edges may be other states than the real ones, or have other shapes.", "The remaining notes are on the crystal's structure and ground state.", "At its size, the gap in r²SCAN is typically 20 to 40% too narrow, by our tests, and can be under half the real one."], "on_the_method": {"known_error": "These bands' gap is far from HSE06's, which our tests don't cover, and a light band's mass can then be off by a factor of two or more."}}, "run_times": {"this_property": ["r²SCAN single point with band energies, 2 runs (15 atoms, 5×5×5 k-mesh): 16 s (bands at 49 k-points) and 19 s (bands at 40 k-points) on 4 vCPUs (AMD EPYC).", "r²SCAN single point with band energies, 4 runs (15 atoms, 5×5×5 k-mesh): from 12 s (bands at 108 k-points) to 17 s (bands at 320 k-points) on 16 vCPUs, summing to 58 s.", "BoltzTraP2, band interpolation and Boltzmann transport (15 atoms, 4 bands, 348 irreducible k-points): 21 s on 4 vCPUs (AMD EPYC).", "Together these used 19 vCPU-minutes."]}}